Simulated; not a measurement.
{"formula": "C14H8Cu2N6O", "space_group": "C2/c", "property": "self-trapping of a carrier as a small polaron", "of": {"carrier": "electron"}, "method": {"name": "r²SCAN+rVV10 supercell at one k-point, searched from several distortions in PBEsol, with the carrier's self-interaction avoided by taking its energy from an orbital of the distorted, neutral cell and its forces from a run with a twentieth of it", "program": "VASP 6.6.1, with our DFT code for the permittivities", "known_error": "In 34 cases in oxides and halides, of which only three were free holes, it agreed with measurement on whether a carrier traps itself."}, "notes": ["A starting distortion around a single atom was calculated for C, and for no other element.", "Only a few of the crystal's bonds and sites were distorted, so a trap elsewhere isn't ruled out.", "The remaining notes are on the crystal's structure and ground state.", "r²SCAN+rVV10 puts Cu's and Ag's filled d levels too high, so such a compound's gap is typically 0.6 to 1.1 eV too narrow, and can close."], "values": {"trapping_energy_eV": 0.0}, "structure": {"cell": {"a": 9.617, "b": 15.542, "c": 9.269, "beta": 108.59}, "sites": [["Cu", "8f", 0.2116, 0.0508, 0.1653], ["C", "8f", 0.0065, 0.2029, 0.4224], ["C", "8f", 0.0482, 0.289, 0.4387], ["C", "8f", 0.0583, 0.3527, 0.1047], ["C", "8f", 0.1155, 0.2908, 0.7831], ["C", "8f", 0.2055, 0.004, 0.4858], ["C", "8f", 0.2043, 0.3282, 0.1619], ["C", "8f", 0.2361, 0.2408, 0.1701], ["O", "4e", 0, 0.7636, 0.25], ["N", "8f", 0.0754, 0.3713, 0.7713], ["N", "8f", 0.1337, 0.1781, 0.1306], ["N", "8f", 0.2067, 0.026, 0.3654], ["H", "8f", 0.0287, 0.4203, 0.0939], ["H", "8f", 0.0862, 0.1511, 0.4526], ["H", "8f", 0.163, 0.3066, 0.4843], ["H", "8f", 0.209, 0.1244, 0.8036]], "relaxed_in": "r²SCAN+rVV10", "starting_structure": "a measured one from the Crystallography Open Database"}, "ground_state": {"method": "r²SCAN+rVV10", "program": "our DFT code", "energy_above_hull_meV_per_atom": 292, "magnetic_order": "none"}, "notes_on_the_results": {"notes": ["The supercell has 124 atoms, and its images lie 9.6 Å apart. In that cell, at one mean-value k-point, away from Γ, VASP relaxed three starting distortions with PBEsol, in which none bound the electron, and then the likeliest of them with r²SCAN+rVV10. In r²SCAN+rVV10, at that k-point, the undistorted cell's lowest empty orbital is 55% on C, 24% on N, 13% on O and 8% on Cu, counting only what lies within spheres about the atoms, which would miss much of it if it is s-like.", "No self-trapped electron was found. From the likeliest starting structure it spread too far to count as localised in both functionals, even when the forces that it exerts on the atoms were artificially increased. So the trapping energy is given as 0. A large polaron, wider than the cell, isn't ruled out.", "The remaining notes are on the crystal's structure and ground state.", "Its volume ends 5% smaller than in the measured structure from which it began. The calculation leaves out thermal and zero-point expansion."]}, "run_times": {"this_property": ["Our DFT code, r²SCAN single point, 2 runs (62 atoms): 11 s (18 k-points) and 20 s (4×4×4 k-mesh) on 16 vCPUs (AMD EPYC).", "Our DFT code, r²SCAN single point with band energies, 3 runs (62 atoms, 32 k-points): from 18 s (bands at 27 k-points) to 33 s (bands at 78 k-points) on 16 vCPUs (AMD EPYC), summing to 74 s.", "Our DFT code, r²SCAN DFPT Γ-point phonons, permittivity and Born charges with their ground state (62 atoms, 32 k-points, further k-points of its own for the field's response): 7.9 min on 16 vCPUs (Intel Xeon).", "pydefect, finite-size charge corrections, 2 runs: 3 to 4 s each on 4 vCPUs (AMD EPYC)."]}}